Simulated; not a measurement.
{"formula": "Ca4PtO6", "space_group": "R-3c", "property": "electronic permittivity and Born charges", "method": {"name": "HSE06 perturbation theory, with the ions held, on the structure from r²SCAN", "program": "dft", "known_error": "In our tests of HSE06 on 19 crystals without moments, the electronic permittivity was typically 2% from the measured one, and at worst 35% too low."}, "notes": ["The indices and the reflectance, at normal incidence, hold well below the gap and above the vibrations, and the polarisability is by Clausius and Mossotti's relation. A single permittivity is a mean over directions, and the single index and the reflectance follow from the mean electronic permittivity. The principal indices are listed lowest first, and the birefringence is their spread.", "Tensors have x along a and y in the plane of a and b, and a Born tensor is that of the atom at its site's listed position, with a row for each direction of the field. An element's sites are numbered in the structure's order.", "The structure's stability wasn't tested in HSE06.", "The values leave out spin–orbit coupling.", "The remaining notes are on the crystal's structure and ground state.", "In our tests on compounds of Rh, Ir, Pd, Pt or Au with oxygen or a halogen, the gap in r²SCAN was typically 30 to 50% narrower than HSE06's, which may itself be too wide."], "values": {"electronic_permittivity": 4.05, "refractive_index": 2.01, "principal_refractive_indices": [1.991, 1.991, 2.053], "birefringence": 0.062, "reflectance_below_the_gap": 0.113, "electronic_polarisability_Å3_per_formula_unit": 16.9, "electronic_permittivity_tensor": [[3.97, 0, 0], [0, 3.97, 0], [0, 0, 4.21]], "born_charges_e": [{"site": "Ca1", "mean": 2.29, "tensor": [[1.62, 0, 0], [0, 1.62, 0], [0, 0, 3.62]]}, {"site": "Ca2", "mean": 2.57, "tensor": [[2.51, 0, 0], [0, 2.84, 0.44], [0, 0.32, 2.35]]}, {"site": "Pt", "mean": 2.15, "tensor": [[2.1, -0.07, 0], [0.07, 2.1, 0], [0, 0, 2.23]]}, {"site": "O", "mean": -2.02, "tensor": [[-1.63, 0.4, -0.26], [0.32, -2.29, 0.66], [-0.31, 0.64, -2.15]]}]}, "structure": {"cell": {"a": 9.317, "c": 11.209}, "sites": [["Ca", "6a", 0, 0, 0.25], ["Ca", "18e", 0.3635, 0, 0.25], ["Pt", "6b", 0, 0, 0], ["O", "36f", 0.0334, 0.1923, 0.3951]], "relaxed_in": "r²SCAN", "starting_structure": "a measured one from the Crystallography Open Database"}, "ground_state": {"method": "r²SCAN", "program": "dft", "energy_above_hull_meV_per_atom": 5, "magnetic_order": "none"}, "run_times": {"this_property": ["HSE06 single point (22 atoms, 3×3×3 k-mesh): 20 s on 16 vCPUs (AMD EPYC).", "HSE06 DFPT permittivity and Born charges with their ground state (22 atoms, 3×3×3 k-mesh, 4×4×4 k-mesh for the field's response in a reduced basis, 2×2×2 k-mesh for the exact exchange in that response): 18 min on 32 vCPUs (AMD EPYC).", "Together these used 9.6 vCPU-hours."]}}